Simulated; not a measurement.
{"formula": "Fe(SCN)2", "space_group": "C2/m", "property": "refractive index and optical absorption", "method": {"name": "r²SCAN+rVV10 by independent particles, moved to HSE06's gap, without excitons, local fields, phonons or spin–orbit coupling", "program": "dft", "known_error": "We have no test on magnets, and in our tests on 54 other crystals with direct gaps over 1.2 eV, it missed the refractive index measured below the gap by 3% on average."}, "notes": ["HSE06 can open a false gap in a magnetic chalcogenide, pnictide or intermetallic compound of V, Cr, Fe, Co or Ni that is really a metal, or make a real gap far too wide: in one of our tests three times the measured one.", "The onsets share the error of HSE06's gap. In our tests on 44 magnetic insulators of 3d metals, HSE06 missed the measured gap, mostly an edge of absorption, by 0.7 eV on average, and was usually too wide.", "The remaining notes are on the crystal's structure and ground state.", "Without a U, the gap in r²SCAN+rVV10 of a compound with moments on an open d shell can be several times too narrow.", "r²SCAN+rVV10 can choose the wrong magnetic order, or give one to a crystal that really has none."], "caution": "Some of these results are doubtful; see the notes after them.", "values": {"refractive_index_at_long_wavelengths": 2.1, "electronic_permittivity": 4.39, "refractive_index_at_589_nm": 2.19, "refractive_index_at_589_nm_by_polarisation": {"nearly perpendicular to the ab plane": 1.84, "along b": 1.93, "at 7° from a": 2.7}, "birefringence_at_long_wavelengths": 0.747, "birefringence_at_589_nm": 0.858, "abbe_number": 14, "onset_of_direct_absorption_at_1_per_μm_eV": 2.97, "onset_above_band_gap_eV": 0.05, "onset_of_direct_absorption_at_10_per_μm_eV": 3.25, "direct_absorption_at_589_nm_per_μm": 0, "efficiency_of_an_ideal_solar_cell_0.5_μm_thick_by_direct_absorption_percent": 4.4}, "structure": {"cell": {"a": 10.538, "b": 3.7, "c": 6.096, "beta": 104.9}, "sites": [["Fe", "2a", 0, 0, 0], ["C", "4i", 0.2387, 0, 0.7837], ["N", "4i", 0.1373, 0, 0.8283], ["S", "4i", 0.3826, 0, 0.7266]], "relaxed_in": "r²SCAN+rVV10", "starting_structure": "a measured one from the Crystallography Open Database"}, "ground_state": {"method": "r²SCAN+rVV10", "program": "dft", "energy_above_hull_meV_per_atom": 365, "magnetic_order": "antiferromagnetic"}, "notes_on_the_results": {"notes": ["Every transition is moved up by 2.14 eV, which makes the least direct gap 2.97 eV, as in HSE06. The band gap in HSE06 is 2.92 eV, and without phonons nothing is absorbed between the two.", "The transition across r²SCAN+rVV10's least direct gap is forbidden or nearly so: its Kane energy 2|p|²/m is under 0.01 eV. No transition at that point up to 3.0 eV higher has a mean Kane energy of 1 eV.", "The polarisations' onsets lie close together: their spread, from where one reaches 1 per μm to where all do, is 0.08 eV.", "Up to 10 eV, the mean ε₂, smoothed, has 6 peaks, of which the lowest in energy and the most prominent are 1.0 at 3.3 eV, 3.6 at 4.2 eV, 5.9 at 6.9 eV and 6.2 at 8.5 eV.", "Sunlight (AM1.5G) offers 2.3 mA/cm² above the band gap of 2.92 eV, of which a film 500 nm thick on a mirror, with no reflection at its front, absorbs 1.8. With only the radiative loss of a perfect absorber with that gap, a film's efficiency would be 4.4%. That is as uncertain as the absorption near the edge.", "The shift exceeds the gap that it corrects, so the strength of the absorption near the edge is uncertain. Where that absorption is strong, the index is uncertain too, even at long wavelengths. In a magnet one shift for all transitions is crude, and those within an ion's own shell, which colour many such crystals, are missing. Its magnetic order, with its orbitals, has less symmetry than the given structure, and so adds to any difference between polarisations. Domains, or warmth, would average that part out. Local fields would lower the index and the absorption most for light polarised perpendicular to its layers. In our tests on four layered semiconductors, that index less the one within the layers was 0.2 to 0.6 too high, so a large birefringence may be half the real one, and a small one many times too small or of the wrong sign.", "The remaining notes are on the crystal's structure and ground state.", "In its magnetic order, a distortion shifts atoms by up to 0.01 Å, which is averaged out in the structure that is given."]}, "run_times": {"this_property": ["HSE06 single point with band energies (14 atoms, 36 k-points, bands at 8 k-points, spin-polarised): 33 s on 16 vCPUs (AMD EPYC).", "r²SCAN+rVV10 single point with independent-particle optics, 2 runs (14 atoms, 200 k-points, spin-polarised): 56 s (1 k-point for the optics, 30 empty bands) and 18 min (58 empty bands) on 16 vCPUs (AMD EPYC).", "Together these used 5.2 vCPU-hours."]}}